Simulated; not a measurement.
{"formula": "LiHoS2", "space_group": "R-3m", "property": "dielectric response", "method": {"name": "r²SCAN perturbation theory, at 0 K", "program": "our DFT code", "known_error": "In our tests against measurements, in r²SCAN, electronic permittivities of main-group and closed-shell compounds were typically 4% too high (65 crystals), and static ones under 20 were 4% off (85, mostly measured at room temperature), but no tested crystal had 4f in the core without being an oxide."}, "notes": ["The indices and the reflectance, at normal incidence, hold well below the gap and above the vibrations, and the polarisability is by Clausius and Mossotti's relation. A single permittivity is a mean over directions, and the single index and the reflectance follow from the mean electronic permittivity. The principal indices are listed lowest first, and the birefringence is their spread.", "Tensors have x along a and y in the plane of a and b, and a Born tensor is that of the atom at its site's listed position, with a row for each direction of the field.", "The listed frequencies are harmonic, at Γ and transverse, with each degenerate set given once. Stability away from Γ wasn't calculated.", "The remaining notes are on the crystal's structure and ground state.", "Ho is calculated as trivalent, with its 4f electrons held in the core, so their moment and levels are left out. Its PAW file is pslibrary's, regenerated with an added f projector that was set by agreement with VASP.", "The gap in r²SCAN is usually too narrow, but the 4f levels that are left out, above all Pr's and Tb's, can really lie inside a wide gap, and make the real one narrower still."], "caution": "Some of these results are doubtful; see the notes after them.", "structure": {"cell": {"a": 3.883, "c": 18.489}, "sites": [["Li", "3a", 0, 0, 0], ["Ho", "3b", 0, 0, 0.5], ["S", "6c", 0, 0, 0.2495]], "relaxed_in": "r²SCAN", "starting_structure": "a calculated one from the Materials Project"}, "values": {"static_permittivity": 18.4, "electronic_permittivity": 5.35, "ionic_permittivity": 13.0, "refractive_index": 2.31, "principal_refractive_indices": [2.173, 2.379, 2.379], "birefringence": 0.206, "reflectance_below_the_gap": 0.157, "electronic_polarisability_Å3_per_formula_unit": 11.4, "static_permittivity_tensor": [[19.9, 0, 0], [0, 19.9, 0], [0, 0, 15.5]], "electronic_permittivity_tensor": [[5.66, 0, 0], [0, 5.66, 0], [0, 0, 4.72]], "born_charges_e": [{"site": "Li", "mean": 1.36, "tensor": [[1.21, 0, 0], [0, 1.21, 0], [0, 0, 1.66]]}, {"site": "Ho", "mean": 3.57, "tensor": [[4.18, 0, 0], [0, 4.18, 0], [0, 0, 2.37]]}, {"site": "S", "mean": -2.47, "tensor": [[-2.7, 0, 0], [0, -2.7, 0], [0, 0, -2.01]]}], "infrared_active_frequencies_cm-1": [140, 183, 194, 291], "permittivity_that_each_adds": [0.27, 9.2, 3.48, 0.1], "other_optical_frequencies_cm-1": [221, 290], "highest_polar_longitudinal_frequency_cm-1": 362}, "ground_state": {"method": "r²SCAN", "program": "our DFT code", "energy_above_hull_meV_per_atom": 0, "magnetic_order_without_4f_moments": "none"}, "notes_on_the_results": {"notes": ["The k-mesh may be coarse for the vibrations. It wasn't refined further, since a small error in their forces would change the static permittivity by under 4%.", "Of the 13.0 that the ions add to the mean permittivity, 9.20 comes from the vibration at 183 cm⁻¹ (kinetic energy 65% S, 18% Ho and 17% Li) and 3.48 from that at 194 cm⁻¹ (54% S, 34% Li and 11% Ho). The lowest vibration that adds 0.1 or more is at 140 cm⁻¹ (80% Li and 13% Ho), and adds 0.27. The polar vibrations' mean frequency, weighted by what each adds and taken over inverse squares, is 185 cm⁻¹.", "The lowest optical vibration's kinetic energy is 80% Li and 13% Ho, and the highest one's 63% Li, 19% S and 19% Ho.", "The structure's symmetry forbids piezoelectricity.", "The remaining notes are on the crystal's structure and ground state.", "Only estimates put some other structures of this formula higher, so one may still be lower. They rest partly on a stored DFT result in VASP's r²SCAN+rVV10, shifted by a fit to the scale of our DFT code's r²SCAN, and partly on a structure that a learned potential relaxed, and DFT didn't."]}, "run_times": {"this_property": ["Our DFT code, r²SCAN DFPT Γ-point phonons, permittivity and Born charges with their ground state (4 atoms, 108 k-points, 864-point k-mesh for the field's response in a reduced basis, 1,176-point k-mesh for the sum of the electric susceptibility): 1.8 min on 4 vCPUs (AMD EPYC)."]}}